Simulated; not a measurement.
{"formula": "Tb2O3", "space_group": "C2/m", "property": "dielectric response", "method": {"name": "r²SCAN perturbation theory, at 0 K", "program": "our DFT code", "known_error": "In our tests against measurements, in r²SCAN, electronic permittivities of main-group and closed-shell compounds were typically 4% too high (65 crystals), and static ones from 20 to 40 were 16% off (20, mostly measured at room temperature); in oxides with 4f in the core, three electronic ones were within 7% and four static ones under 30 were 1 to 22% off."}, "notes": ["The indices and the reflectance, at normal incidence, hold well below the gap and above the vibrations, and the polarisability is by Clausius and Mossotti's relation. A single permittivity is a mean over directions, and the single index and the reflectance follow from the mean electronic permittivity. The principal indices are listed lowest first, and the birefringence is their spread.", "Tensors have x along a and y in the plane of a and b, and a Born tensor is that of the atom at its site's listed position, with a row for each direction of the field. An element's sites are numbered in the structure's order.", "The listed frequencies are harmonic, at Γ and transverse, with each degenerate set given once. Stability away from Γ wasn't calculated.", "The remaining notes are on the crystal's structure and ground state.", "A real form can lie above another if it is made at high pressure or temperature. DFT can also misrank two forms, as r²SCAN puts rutile above anatase, and hcp Co above bcc.", "Tb is calculated as trivalent, with its 4f electrons held in the core, so their moment and levels are left out. Its PAW file is pslibrary's, regenerated with an added f projector that was set by agreement with VASP.", "Tb's filled 4f level can really lie above the anions' bands, and narrow the gap greatly.", "The gap in r²SCAN is usually too narrow, unless a real 4f level lies inside it."], "caution": "The crystal's structure or ground state is in some doubt; see the notes after the results.", "structure": {"cell": {"a": 13.984, "b": 3.515, "c": 8.656, "beta": 100.03}, "sites": [["Tb", "4i", 0.135, 0, 0.4872], ["Tb", "4i", 0.1906, 0, 0.1374], ["Tb", "4i", 0.4668, 0, 0.1872], ["O", "2a", 0, 0, 0], ["O", "4i", 0.0282, 0, 0.6562], ["O", "4i", 0.2946, 0, 0.3759], ["O", "4i", 0.3251, 0, 0.0294], ["O", "4i", 0.3718, 0, 0.7171]], "relaxed_in": "r²SCAN", "starting_structure": "a measured one from the Crystallography Open Database"}, "values": {"static_permittivity": 22.0, "electronic_permittivity": 4.13, "ionic_permittivity": 17.9, "refractive_index": 2.03, "principal_refractive_indices": [2.004, 2.044, 2.046], "birefringence": 0.042, "reflectance_below_the_gap": 0.116, "electronic_polarisability_Å3_per_formula_unit": 8.51, "static_permittivity_tensor": [[25.2, 0, -5.4], [0, 18.3, 0], [-5.4, 0, 22.6]], "electronic_permittivity_tensor": [[4.02, 0, 0.02], [0, 4.19, 0], [0.02, 0, 4.18]], "born_charges_e": [{"site": "Tb1", "mean": 3.76, "tensor": [[3.69, 0, 0.04], [0, 3.81, 0], [-0.01, 0, 3.79]]}, {"site": "Tb2", "mean": 3.76, "tensor": [[3.57, 0, -0.24], [0, 3.68, 0], [-0.2, 0, 4.03]]}, {"site": "Tb3", "mean": 3.85, "tensor": [[3.71, 0, 0.36], [0, 4.05, 0], [0.35, 0, 3.78]]}, {"site": "O1", "mean": -2.52, "tensor": [[-2.23, 0, 0.03], [0, -2.78, 0], [0.1, 0, -2.55]]}, {"site": "O2", "mean": -2.53, "tensor": [[-2.4, 0, 0.35], [0, -2.61, 0], [0.31, 0, -2.58]]}, {"site": "O3", "mean": -2.5, "tensor": [[-2.32, 0, -0.43], [0, -2.5, 0], [-0.46, 0, -2.69]]}, {"site": "O4", "mean": -2.54, "tensor": [[-2.77, 0, -0.06], [0, -2.32, 0], [-0.03, 0, -2.52]]}, {"site": "O5", "mean": -2.54, "tensor": [[-2.36, 0, -0.05], [0, -2.72, 0], [-0.01, 0, -2.54]]}], "infrared_active_frequencies_cm-1": [72, 73, 101, 106, 135, 177, 215, 251, 253, 284, 294, 304, 366, 376, 411, 421, 447, 470, 533, 564, 594], "permittivity_that_each_adds": [3.9, 0.52, 0.1, 0.39, 1.19, 1.33, 1.6, 0.92, 3.05, 2.57, 0.01, 0.51, 0.1, 0.92, 0.21, 0.12, 0.2, 0.12, 0.1, 0.03, 0.01], "other_optical_frequencies_cm-1": [69, 87, 100, 112, 119, 125, 161, 179, 224, 268, 274, 309, 392, 401, 430, 434, 446, 463, 502, 598, 614], "highest_polar_longitudinal_frequency_cm-1": 626}, "measured": ["Measured on Tb2O3 (cubic C-type, Ia-3): electronic permittivity 4.5.", "Measured on Tb2O3 (C-type cubic bixbyite, Ia-3): highest zone-centre phonon 576.4 cm⁻¹ (Raman scattering).", "Measured on Tb2O3 (Ia-3): highest zone-centre phonon 576 cm⁻¹ (at room temperature, by Raman scattering, on fragments of single crystals).", "Measured on Tb2O3 (Ia-3): refractive index 1.964 (at 589 nm, only one index listed).", "Measured on Tb2O3 (Ia-3): refractive index 1.94 (ceramic).", "Measured on Tb2O3 (cubic, Ia-3): static permittivity 13.3 (bulk value).", "Measured on Tb2O3 (Ia-3): static permittivity 13.3 (polycrystal, 298 K)."], "ground_state": {"method": "r²SCAN", "program": "our DFT code", "energy_above_hull_meV_per_atom": 23, "magnetic_order_without_4f_moments": "none"}, "notes_on_the_results": {"notes": ["Of the 17.9 that the ions add to the mean permittivity, 3.90 comes from the vibration at 72 cm⁻¹ (kinetic energy 76% Tb and 24% O), 3.05 from that at 253 cm⁻¹ (91% O) and 2.57 from that at 284 cm⁻¹ (88% O and 12% Tb). The polar vibrations' mean frequency, weighted by what each adds and taken over inverse squares, is 125 cm⁻¹.", "The lowest optical vibration's kinetic energy is 94% Tb, and the highest one's 99% O.", "The structure's symmetry forbids piezoelectricity.", "The remaining notes are on the crystal's structure and ground state.", "The crystal lies 23 meV per atom above another structure of this formula, a measured one (COD 1537837) in space group Ia-3."]}, "run_times": {"this_property": ["Our DFT code, r²SCAN DFPT Γ-point phonons, permittivity and Born charges with their ground state (15 atoms, 60 k-points, 80-point k-mesh for the field's response in a reduced basis, 192-point k-mesh for the sum of the electric susceptibility): 7.4 min on 16 vCPUs (Intel Xeon)."]}}